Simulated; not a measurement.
{"formula": "ZnMnSnO4", "space_group": "Imma", "property": "Bader charges", "method": {"name": "r²SCAN+U (U = 1.7 eV on Mn), with Bader's analysis of the density", "program": "our DFT code", "known_error": "In our tests on over 100 crystals, our DFT code's and VASP's mean charges of an element differed by 0.01 e in the median, and by about 0.3 e at most, in perchlorates, where our DFT code's match a calculation with all the electrons."}, "notes": ["A Bader charge is not an oxidation state: in a salt it's usually smaller, and in an alloy it also counts how the atoms share the space.", "Our own script averages the atoms' charges, and gives any maximum of the density on a bond between two like atoms of a non-metal or metalloid to those atoms.", "The values leave out spin–orbit coupling.", "The remaining notes are on the crystal's structure and ground state.", "In our tests on oxides of divalent Mn or Ni, the gap in r²SCAN with a U was mostly too narrow, by up to 1.8 eV.", "r²SCAN+U can choose the wrong magnetic order, or give one to a crystal that really has none."], "caution": "The crystal's structure or ground state is in some doubt; see the notes after the results.", "structure": {"cell": {"a": 6.055, "b": 6.308, "c": 8.841}, "sites": [["Zn", "4e", 0, 0.25, 0.6431], ["Mn", "4c", 0.25, 0.25, 0.25], ["Sn", "4a", 0, 0, 0], ["O", "8h", 0, 0.0086, 0.2305], ["O", "8i", 0.2322, 0.25, 0.9992]], "relaxed_in": "r²SCAN+U (U = 1.7 eV on Mn)", "starting_structure": "a calculated one from the Alexandria database"}, "values": {"mean_charges_e": {"Zn": 1.34, "Mn": 1.52, "Sn": 2.5, "O": -1.34}, "mean_basin_volumes_Å3": {"Zn": 11.5, "Mn": 9.5, "Sn": 10.0, "O": 13.4}}, "ground_state": {"method": "r²SCAN+U", "program": "our DFT code", "energy_above_hull_meV_per_atom": 26, "magnetic_order": "antiferromagnetic"}, "notes_on_the_results": {"notes": ["The remaining notes are on the crystal's structure and ground state.", "The crystal lies 26 meV per atom above another structure of this formula, one from OQMD in space group P4_122."]}, "run_times": {"this_property": ["Our DFT code, r²SCAN+U single point with Bader charges (28 atoms, 256 k-points, spin-polarised): 1.7 min on 16 vCPUs (AMD EPYC)."]}}